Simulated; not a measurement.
{"formula": "Co3OF5", "space_group": "Pmn2_1", "property": "band gap", "method": {"name": "HSE06, without phonons or spin–orbit coupling", "program": "dft", "known_error": "In our tests on 44 magnetic insulators of 3d metals, HSE06 missed the measured gap, mostly an edge of absorption, by 0.7 eV on average, and was usually too wide."}, "notes": ["HSE06's band edges were sought on its k-mesh, at points where the ground state's bands lie at or near their edges, and where its own levels pointed to a narrower gap. So a place that symmetry doesn't fix is usually taken from those bands, and is only rough.", "Excitations within a partly filled d shell can absorb light far below this gap.", "Coordinates of k are in the reciprocal axes of the conventional cell.", "The remaining notes are on the crystal's structure and ground state.", "r²SCAN+U can choose the wrong magnetic order, or give one to a crystal that really has none."], "structure": {"cell": {"a": 9.417, "b": 4.652, "c": 4.616}, "sites": [["Co", "2a", 0, 0.2114, 0], ["Co", "4b", 0.1604, 0.7502, 0.4606], ["O", "2a", 0, 0.9448, 0.2656], ["F", "2a", 0, 0.5249, 0.6867], ["F", "4b", 0.1652, 0.0518, 0.7717], ["F", "4b", 0.1669, 0.4376, 0.161]], "relaxed_in": "r²SCAN+U (U = 2.3 eV on Co)", "starting_structure": "a calculated one from the Materials Project"}, "values": {"band_gap_eV": 2.67, "gap_type": "indirect, but nearly direct", "valence_top_at": "zone-boundary point k = (0, 0.5, 0.5)", "conduction_bottom_at": "near k = (0.5, 0.27, 0.23)", "least_direct_gap_eV": 2.68, "least_direct_gap_at": "near k = (0, 0.28, 0.27)", "sizes_of_the_largest_moments_within_atomic_spheres_μB": {"Co": 2.89, "O": 0.34}}, "ground_state": {"method": "r²SCAN+U", "program": "dft", "energy_above_hull_meV_per_atom": 47, "band_gap_eV": 1.51, "magnetic_order": "antiferromagnetic", "kind_of_order_is_decided_in_this_method": false}, "run_times": {"this_property": ["HSE06 single point with band energies (18 atoms, 75 k-points, bands at 10 k-points, spin-polarised): 2.3 min on 16 vCPUs (AMD EPYC)."]}}